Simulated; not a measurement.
{"formula": "Rb2Tl2CdBr6", "space_group": "C2/m", "property": "effective masses", "method": {"name": "r²SCAN+rVV10 without spin–orbit coupling or phonons, as the bare bands' conductivity masses, averaged over each edge's carriers at 300 K", "program": "The DFT code and BoltzTraP2 26.3.1", "known_error": "In our tests against HSE06 with spin–orbit coupling, r²SCAN's mean masses were 8% off for the electrons of 12 semiconductors and 13% off for the holes of nine, which were mostly too light."}, "notes": ["A carrier's mass is the harmonic mean over directions.", "The distance to the next band is the least at one k-point, among the states within 0.1 eV of the edge.", "Spin–orbit coupling on its heavy atoms can change the masses markedly.", "Coordinates of k are in the reciprocal axes of the conventional cell.", "The remaining notes are on the crystal's structure and ground state.", "Without spin–orbit coupling, the gap in r²SCAN+rVV10 of a halide of Tl or Pb is typically about 10% too narrow.", "With spin–orbit coupling a gap in r²SCAN+rVV10 is usually too narrow, so it needn't be nearer the real one than the gap without."], "structure": {"cell": {"a": 8.452, "b": 13.449, "c": 7.582, "beta": 110.38}, "sites": [["Rb", "4g", 0, 0.3431, 0], ["Tl", "4h", 0, 0.1848, 0.5], ["Cd", "2a", 0, 0, 0], ["Br", "4i", 0.1867, 0, 0.7584], ["Br", "8j", 0.2175, 0.1443, 0.2269]], "relaxed_in": "r²SCAN+rVV10", "starting_structure": "a calculated one from the Alexandria database"}, "values": {"electron_mass_mₑ": 0.7, "electron_masses_by_direction_mₑ": {"along b": 0.43, "at 3° from [101]": 0.58, "at 3° from [10−1]": 4.6}, "electron_density_of_states_mass_mₑ": 1.9, "effective_density_of_conduction_states_at_300_K_per_cm3": 6.7e+19, "conduction_bottom_at": "zone-boundary point k = (0, 0, 0.5)", "distance_to_the_next_conduction_band_eV": 0.75, "hole_mass_mₑ": 1.0, "hole_masses_by_direction_mₑ": {"along b": 0.83, "at 15° from the normal to the ab plane": 0.87, "at 15° from a": 1.9}, "hole_density_of_states_mass_mₑ": 1.6, "effective_density_of_valence_states_at_300_K_per_cm3": 5.2e+19, "valence_top_at": "near k = (0.57, 0, −0.02)", "distance_to_the_next_valence_band_eV": 0.37}, "ground_state": {"method": "r²SCAN+rVV10", "program": "dft", "energy_above_hull_meV_per_atom": 62, "magnetic_order": "none"}, "notes_on_the_results": {"notes": ["The conduction band comes within 0.02 eV of its bottom at a point near k = (0.57, 0, −0.02) too."]}, "run_times": {"this_property": ["r²SCAN+rVV10 single point with band energies, 5 runs (11 atoms, 3×3×3 k-mesh): from 6 s (bands at 46 k-points) to 26 s (bands at 320 k-points) on 16 vCPUs (Intel Xeon), summing to 83 s.", "r²SCAN+rVV10 single point with band energies (11 atoms, 3×3×3 k-mesh, bands at 2 k-points): 17 s on 4 vCPUs (Intel Xeon).", "BoltzTraP2, band interpolation and Boltzmann transport (11 atoms, 3 bands, 530 irreducible k-points): 4 s on 4 vCPUs (AMD EPYC).", "Together these used 24 vCPU-minutes."]}}